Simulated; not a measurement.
{"formula": "HoTaO4", "space_group": "C2/c", "property": "elastic stiffness", "method": {"name": "r²SCAN, from the stresses under strains of about 1% with the atoms relaxed, at 0 K", "program": "our DFT code", "known_error": "In our tests of r²SCAN on semiconductors and insulators without moments, the bulk modulus was typically 6% from the measured one (167 crystals), and the shear modulus 4%, mostly too high (57)."}, "notes": ["The constants are the independent ones, in Voigt's notation, with x along a and y in the plane of a and b.", "The first three moduli are a polycrystal's, as Hill's means of Reuss's and Voigt's bounds, and they give the sound speeds and the Debye temperature. The hydrostatic bulk modulus is a single crystal's, in the limit of zero pressure. The minimum conductivity is Cahill's estimate of what vibrations alone would carry in the same solid fully disordered, at high temperature, and isn't the crystal's.", "An elastically stable crystal can still have unstable vibrations.", "With 4f held in the core, any softening from those electrons' order or their response to a strain is left out. In our tests on 19 such crystals of trivalent lanthanides, eight of them elements, the bulk modulus was typically 4% from the measured one.", "The values leave out spin–orbit coupling.", "The remaining notes are on the crystal's structure and ground state.", "Ho is calculated as trivalent, with its 4f electrons held in the core, so their moment and levels are left out. Its PAW file is pslibrary's, regenerated with an added f projector that was set by agreement with VASP.", "The gap in r²SCAN is usually too narrow, but the 4f levels that are left out, above all Pr's and Tb's, can really lie inside a wide gap, and make the real one narrower still.", "The ground state's values with spin–orbit coupling are our DFT code's without it, plus the changes that VASP finds in r²SCAN, since our DFT code can't add it with our PAW files that hold 4f electrons in the core."], "structure": {"cell": {"a": 6.963, "b": 10.901, "c": 5.048, "beta": 130.83}, "sites": [["Ho", "4e", 0, 0.1312, 0.25], ["Ta", "4e", 0, 0.6026, 0.25], ["O", "8f", 0.1587, 0.2894, 0.6604], ["O", "8f", 0.2442, 0.4687, 0.2133]], "relaxed_in": "r²SCAN", "starting_structure": "a calculated one from the Materials Project"}, "values": {"bulk_modulus_GPa": 171, "shear_modulus_GPa": 79.9, "young_modulus_GPa": 207, "poisson_ratio": 0.3, "elastically_stable": true, "elastic_constants_GPa": {"C11": 301, "C12": 90.0, "C13": 159, "C22": 257, "C23": 101, "C33": 306, "C44": 68.1, "C55": 101, "C66": 70.2, "C15": 10.8, "C25": -7.2, "C35": -24.6, "C46": -6.2}, "density_g_per_cm3": 9.39, "hydrostatic_bulk_modulus_GPa": 169, "bulk_modulus_bounds_GPa": [169, 174], "shear_modulus_bounds_GPa": [77.6, 82.1], "universal_anisotropy_index": 0.32, "bulk_over_shear_modulus": 2.14, "young_moduli_along_x_y_z_GPa": [206, 217, 201], "linear_compressibilities_along_x_y_z_per_TPa": [1.69, 2.71, 1.52], "longitudinal_sound_speed_km_per_s": 5.44, "transverse_sound_speed_km_per_s": 2.92, "mean_sound_speed_km_per_s": 3.26, "debye_temperature_K": 423, "minimum_lattice_thermal_conductivity_W_per_m_K": 1.2}, "ground_state": {"method": "r²SCAN", "program": "our DFT code", "energy_above_hull_meV_per_atom": 0, "magnetic_order_without_4f_moments": "none"}, "run_times": {"this_property": ["Our DFT code, r²SCAN relaxation in a fixed cell for the elastic constants, 9 runs (12 atoms, 144 k-points): from 12 s (2 steps) to 49 s (5 steps) on 4 vCPUs, summing to 4.1 min."]}}